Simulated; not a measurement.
{"formula": "IrS2", "space_group": "C2/m", "property": "Bader charges", "method": {"name": "r²SCAN, with Bader's analysis of the density", "program": "our DFT code", "known_error": "In our tests on over 100 crystals, our DFT code's and VASP's mean charges of an element differed by 0.01 e in the median, and by about 0.3 e at most, in perchlorates, where our DFT code's match a calculation with all the electrons."}, "notes": ["Sites are numbered by element in the order of the structure's list, and are given only where an element's atoms differ by 0.05 e or more.", "A Bader charge is not an oxidation state: in a salt it's usually smaller, and in an alloy it also counts how the atoms share the space.", "Our own script averages the atoms' charges, and gives any maximum of the density on a bond between two like atoms of a non-metal or metalloid to those atoms.", "Electrons between the atoms, as in an electride, count as an atom's unless the density has a maximum there.", "The values leave out spin–orbit coupling."], "structure": {"cell": {"a": 17.638, "b": 3.578, "c": 4.748, "beta": 90.24}, "sites": [["Ir", "2a", 0, 0, 0], ["Ir", "4i", 0.341, 0, 0.4924], ["S", "4i", 0.1211, 0, 0.7905], ["S", "4i", 0.2189, 0, 0.2628], ["S", "4i", 0.4572, 0, 0.7138]], "relaxed_in": "r²SCAN", "starting_structure": "a calculated one from the Alexandria database"}, "values": {"mean_charges_e": {"Ir": 0.6, "S": -0.3}, "charges_of_unlike_sites_e": {"S1": -0.36, "S2": -0.3, "S3": -0.24}, "mean_basin_volumes_Å3": {"Ir": 15.6, "S": 17.2}}, "ground_state": {"method": "r²SCAN", "program": "our DFT code", "energy_above_hull_meV_per_atom": 49, "magnetic_order": "none"}, "notes_on_the_results": {"notes": ["The remaining notes are on the crystal's structure and ground state.", "The crystal lies 49 meV per atom above another structure of this formula, a measured one (COD 1538595) in space group Pnma."]}, "run_times": {"this_property": ["Our DFT code, r²SCAN single point with Bader charges (9 atoms, 560 k-points): 8 s on 16 vCPUs (AMD EPYC)."]}}